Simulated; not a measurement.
{"formula": "Nb2O2(Se2O5)(SeO3)2", "space_group": "Pc", "property": "point defect", "of": {"defect": "Hf on Nb's site", "site": ["Nb", "2a", 0.3496, 0.4932, 0.8893]}, "method": {"name": "r²SCAN supercell at one k-point, searched from several starting structures in PBEsol, relaxed in VASP, given its energies by single points in our DFT code, corrected for its size, and set against HSE06's band edges", "program": "VASP 6.6.1 for the supercells' structures, with our DFT code for their energies, our DFT code for the band edges and the permittivity, and pydefect 0.10.1 for the correction", "known_error": "Twenty-four acceptors' levels were 0.26 eV from measured ones on average, and mostly too deep, and localised holes were up to 0.8 eV too deep; formation energies were 0.5 eV off for Schottky and Frenkel pairs, nearly all in halides, and a like calculation of neutral oxygen vacancies was 0.8 eV off. All those tests but the oxygen vacancies' had VASP's energies for the supercells, and not our DFT code's. The cells weren't relaxed again in our DFT code, which would usually change the energies only slightly."}, "notes": ["Charges from +1 to −1 were calculated, in a supercell of 76 atoms whose images lie 10.1 Å apart. There, at one mean-value k-point, away from Γ, VASP relaxed eleven defect structures with PBEsol, and then, with r²SCAN, the best at each charge that the defect held. A relaxation stops, often at its first step in the second functional, once it is predicted to gain under 4 meV more in the first or 8 meV in the second, and that gain is counted. One that runs out of steps may have up to 50 meV left. The size correction (after Kumagai and Oba) uses a static permittivity of 12.0 to 19.3 by axis. Of two sites it is on the one that is lowest at a charge of −1, by 0.08 eV in PBEsol. Its other charges were started only there, and on another site its levels may differ.", "Where Hf has a partly filled d or f shell, its levels are less sure, since r²SCAN misplaces such a shell.", "This Hf has no valence electron left to give once the defect's charge is −1, so at +1 the further holes are on the host's atoms. Only the nearest neighbours are listed, so longer bonds may be left out. In such a compound of Nb, HSE06's gap may be too wide as well as too narrow, and the levels' depths err with it. The edges' error also passes into the formation energies of charged states, and of those with a shallow or localised carrier.", "Spin–orbit coupling is left out, though it is strong in the 5d shell of Hf, so any level or spin that involves that shell is less sure.", "The remaining notes are on the crystal's structure and ground state.", "The gap in r²SCAN is typically 20 to 30% too narrow, by our tests."], "caution": "Some of these results are doubtful; see the notes after them.", "structure": {"cell": {"a": 11.461, "b": 6.724, "c": 7.59, "beta": 108.95}, "sites": [["Nb", "2a", 0, 0.0043, 0], ["Nb", "2a", 0.3496, 0.4932, 0.8893], ["Se", "2a", 0.0126, 0.4442, 0.7393], ["Se", "2a", 0.336, 0.0567, 0.1524], ["Se", "2a", 0.6613, 0.4824, 0.4333], ["Se", "2a", 0.6739, 0.0709, 0.7794], ["O", "2a", 0.0034, 0.0781, 0.2282], ["O", "2a", 0.011, 0.2871, 0.5592], ["O", "2a", 0.168, 0.4784, 0.8323], ["O", "2a", 0.1828, 0.0144, 0.0538], ["O", "2a", 0.3327, 0.2156, 0.3279], ["O", "2a", 0.3552, 0.4212, 0.6647], ["O", "2a", 0.3595, 0.2133, 0.9899], ["O", "2a", 0.5305, 0.4727, 0.5034], ["O", "2a", 0.5879, 0.0995, 0.3288], ["O", "2a", 0.6775, 0.246, 0.964], ["O", "2a", 0.7669, 0.4157, 0.626], ["O", "2a", 0.8205, 0.0212, 0.3891], ["O", "2a", 0.9921, 0.287, 0.9028]], "relaxed_in": "r²SCAN", "starting_structure": "a calculated one from the Materials Project"}, "values": {"host_band_gap_eV": 3.71, "stable_charges": [1, 0, -1], "transition_levels": [{"charges": "+1/0", "above_valence_band_eV": null, "below_conduction_band_eV": null}, {"charges": "0/-1", "above_valence_band_eV": 0.82, "below_conduction_band_eV": 2.9, "kind": "hole localised at the defect"}], "formation_energy_with_fermi_level_at_valence_band_top_eV": {"+1": null, "0": 1.74, "-1": 2.56}, "formation_energy_with_fermi_level_in_mid_gap_eV": 0.7, "growth_for_these_energies": {"favours_the_defect": "most", "chemical_potentials_from_elements_at_0_K_eV": {"Hf": -9.66, "Nb": -7.36}, "in_equilibrium_with": ["O₂ gas at 1000 K and 1 bar", "solid Hf(SeO₃)₂ (structure by analogy)"]}, "unpaired_electrons": {"+1": null, "0": 1, "-1": 0}}, "ground_state": {"method": "r²SCAN", "program": "our DFT code", "energy_above_hull_meV_per_atom": 0, "magnetic_order": "none"}, "notes_on_the_results": {"notes": ["Aligned by the mean electrostatic potential, HSE06's valence-band top lies 0.57 eV below r²SCAN's, and its conduction-band bottom 0.34 eV above r²SCAN's, whose gap is 2.80 eV with the supercell's settings. Unless it is said below, a deep level stays put while those edges move, so its depth changes by that edge's shift.", "The formation energies and levels are from single points in our DFT code with r²SCAN, at the same k-point, on the structures that VASP relaxed: the perfect cell's and the defect's at charges of +1, 0 and −1, and also as the trapped hole distorts it. The elements' energies are our DFT code's too, as the chemical potentials are. The structures, the spins, the orbitals that decide which states count and the relaxation that follows a capture are VASP's. So are r²SCAN's own gap and band edges above, and the energy by which the perfect crystal traps a carrier, which therefore compares only roughly with the energies here.", "The level (+1/0) isn't settled, since if the localised hole comes out too deep, it comes out too near the valence band. At the level (0/−1) the hole is localised on and around one O (one with 1 Se neighbour). Its energy is taken from the orbital that it empties, in the distorted cell with that orbital filled, since r²SCAN would spread it out, and moves with the valence-band top from r²SCAN to HSE06. In our tests holes that spread this far over their neighbours came out 0.2 to 0.3 eV too deep in a cell of the usual size.", "At a charge of −1, it has 6 O at 1.98 to 2.09 Å, where Nb had 6 O at 1.79 to 2.15 Å. At a charge of +1, it has 6 O at 1.96 to 2.13 Å, where Nb had 6 O at 1.79 to 2.15 Å, and lies 0.3 Å off the site, and one O atom has moved 2.3 Å off its site, and two O have formed a bond of 1.49 Å. At a charge of 0 the defect has the localised hole. 26% of its orbital is on one O, with 23% on one Se and 28% in all on two more O nearby. The first O's bond to Se, of 1.64 Å, hardly changes.", "The following capture's numbers are only for information, and aren't settled, since the carrier is loosely trapped, and in GaN such a one's emission came out 0.8 eV too low. At a charge of 0 the defect can capture an electron from the conduction-band bottom, which frees 2.90 eV. The atoms then move, by 3.8 amu^½ Å in mass-weighted distance, and give 0.90 eV to phonons, so the emission peaks at 2.00 eV. Of that relaxation, 0.32 eV is the correction for the cell's size, mostly for the ions' polarisation beyond it. The motion and its forces are only those within the cell. By the forces that set off that motion, the phonons' mean energy is 62 meV, and so the Huang–Rhys factor is 14. That makes the band 0.56 eV wide at half its height in the cold, and 0.61 eV at 300 K. The two states' parabolas cross 1.1 eV up, which is the classical barrier to capture without light. Any error in HSE06's gap passes into these energies.", "By this method a hole also traps itself in the perfect crystal, by 0.61 eV, so no more than the rest of its depth binds it to the defect.", "O₂ is taken as no richer than at 1000 K and 1 bar, and all else is at 0 K. With the Fermi level less than 1.15 eV below the conduction-band bottom its energy is below zero, so it would form until it had pushed the Fermi level back.", "With two or more holes, this defect may have a lower structure than the search found, since two O atoms can then bond, and not every pair was tried. So the values that this is likeliest to change aren't given, and the others are for the structures that were found.", "At one or more charges, the potentials at the distant atoms, on which the correction for the supercell's size is aligned, disagree among themselves. So that correction is unusually uncertain there, and the values that it's likeliest to spoil aren't given."]}, "run_times": {"this_property": ["Our DFT code, r²SCAN single point (38 atoms, 18 k-points): 18 s on 4 vCPUs (AMD EPYC).", "Our DFT code, HSE06 single point with band energies (38 atoms, 18 k-points, bands at 1 k-point): 8.9 min on 16 vCPUs (Intel Xeon).", "Our DFT code, r²SCAN single point with band energies (38 atoms, 36 k-points, bands at 4 k-points): 10 s on 16 vCPUs (AMD EPYC).", "Our DFT code, r²SCAN DFPT Γ-point phonons, permittivity and Born charges with their ground state (38 atoms, 24 k-points, further k-points of its own for the field's response): 11 s on one H100 GPU.", "pydefect, finite-size charge corrections, 18 runs: 2 to 4 s each on 4 vCPUs, summing to 44 s.", "Our DFT code, r²SCAN single point, 5 runs (76 atoms, 1 k-point): from 25 s (charged cell) to 80 s (spin-polarised) on 4 vCPUs (Intel Xeon), summing to 3.8 min.", "Our DFT code, r²SCAN single point with band energies (38 atoms, 36 k-points, bands at 12 k-points): 2.5 min on 4 vCPUs (Intel Xeon).", "Its runs, timed or not, include those on the perfect crystal, and any on an element, but not those behind its hull of competing phases."]}}